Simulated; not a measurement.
{"material": "Cu₂Sb on c-BN(001)", "family": "contacts to nitride semiconductors", "design": {"semiconductor": "c-BN", "face": "(001)", "contact": "Cu2Sb"}, "name": "Cu₂Sb on c-BN(001)", "semiconductor": "c-BN", "semiconductor_face": "(001)", "contact": "Cu2Sb", "contact_structure": "relaxed from COD 9008317", "contact_space_group": "P4/nmm", "spin": "none, so any magnetic order is left out", "terminating_element": null, "segregated_element": null, "method": "Periodic cells of alternating semiconductor and contact, each with two interfaces and its own orientation of the contact, which takes the strain. The learned potential PET-MAD chose each cell's endings and arrangement. Our DFT code then relaxed all but the semiconductor's middle in r²SCAN (PAW, 480 eV). A barrier joins r²SCAN's Fermi level to the bulk's HSE06 band edges through the electrostatic potential in that middle, with spin–orbit coupling in the valence edge. It and the interface energy are means of the cell's two interfaces. The interface energy is against the bulk semiconductor and the strained contact, whose strain energy is the learned potential's, at the chemical potentials given, which are in the middle of any range that is left free, and against the pure element for any added atoms. That with no reservoir has each cell at the potentials that favour it least, of those that the two crystals allow. A relaxation has settled once its forces are under 0.12 eV/Å and the next step promises under 0.03 eV, or once they are under 0.35 eV/Å and two steps have gained under 0.03 eV.", "check_against_measurements": {"summary": "This method failed its comparison with measurements on such contacts. Against published electron barriers of 13 contacts on GaN and AlN, it was 1.16 eV off (root mean square), though studies of n-type and p-type layers differ by more than that among themselves. Within one study, the difference between two contacts was 1.00 eV off, which is worse than the 0.42 eV of predicting none. AlGaN₂, BN, most compounds and interface energies are unchecked. That comparison came before the search was made to favour stoichiometric faces, and a rerun of most of its cases was still worse than predicting none. The calculated gaps of GaN and AlN are 3.15 and 5.61 eV, against a measured 3.43 (Liu et al., MRS Proceedings) and 6.02 (Physical Review B 82, 075208, 2010). So these values are this method's, and aren't known to be a real contact's.", "properties": {}}, "notes": ["with one cell, the barrier is that of the arrangement found, and another search could give a different one", "every interface is clean and at 0 K; the search lets the outer 3 to 4 Å of each crystal mix, which for a reactive metal can take up most or all of the contact, as that may be only 11 Å thick", "the search is short and can miss the lowest arrangement, and the barriers have no image lowering or band bending", "the k-mesh is shifted to leave out the zone's centre, so states at a band's very edge aren't sampled; a negative barrier means that the Fermi level lies in the band, and its size is rough", "VASP supplied the band edges' small steps from the k-mesh to the true extrema, and the spin–orbit shift", "in choosing the cells, any more or less N than a stoichiometric face has was priced at whichever end of the semiconductor's range of chemical potentials favours it least"], "electron_barrier_eV": 3.38, "hole_barrier_eV": 2.41, "hse06_band_gap_eV": 5.78, "interface_energy_J_per_m2": 4.73, "interface_energy_with_no_reservoir_J_per_m2": 4.73, "values_are": "means over the cells", "cells_without_a_result": 0, "barrier_standard_error_eV": 0.59, "barrier_standard_error_is": "from the difference between a cell's two interfaces", "chemical_potentials_against_the_elements_eV": {"B": -1.32, "N": -1.32, "Cu": 0.03, "Sb": 0.03}, "cells": [{"contact_face": "(001)", "contact_strains_percent": [0.9, 0.9], "area_angstrom2": 32.6, "formula": "B43Cu19N43Sb12", "electron_barrier_eV": 3.38, "hole_barrier_eV": 2.41, "interface_energy_J_per_m2": 4.73, "rough_electron_barriers_at_the_semiconductors_upper_and_lower_faces_from_the_field_in_its_middle_eV": [2.78, 3.97], "k_mesh": [6, 6, 1], "largest_force_eV_per_angstrom": 0.242, "relaxation_settled": true, "thickest_mixed_layer_angstrom": 0.3, "contact_atoms": 31, "contact_atoms_over_3.6_angstrom_from_the_semiconductors": 23, "structure_from_the_learned_potential": {"lattice_angstrom": [[2.555, 5.11, 0.0], [-5.11, 2.555, 0.0], [0.491, 0.474, 32.843]], "species": ["Cu", "Cu", "Sb", "Sb", "Sb", "Sb", "N", "Cu", "Cu", "B", "B", "B", "N", "N", "N", "N", "N", "B", "B", "B", "B", "B", "N", "N", "N", "N", "N", "B", "B", "B", "B", "B", "N", "N", "N", "N", "N", "B", "B", "B", "B", "B", "N", "N", "N", "N", "N", "B", "B", "B", "B", "B", "N", "N", "N", "N", "N", "B", "B", "B", "B", "B", "N", "N", "N", "N", "N", "B", "B", "B", "B", "B", "N", "N", "N", "N", "N", "B", "B", "B", "B", "B", "N", "N", "N", "N", "N", "B", "B", "B", "B", "B", "N", "N", "Cu", "Sb", "Sb", "Sb", "Sb", "Cu", "Cu", "Cu", "Cu", "Cu", "Cu", "Cu", "Cu", "Sb", "Sb", "Sb", "Sb", "Cu", "Cu", "Cu", "Cu", "Cu", "Cu"], "cartesian_positions_angstrom": [[0.934, 3.592, -11.977], [-2.854, 2.405, -11.872], [-0.261, 1.144, -11.844], [-1.575, 4.891, -11.809], [1.331, 4.029, -9.493], [-2.901, 2.019, -9.295], [-3.825, 5.009, -8.094], [-4.864, 2.603, -7.812], [0.061, 5.192, -7.757], [-2.66, 2.55, -7.093], [-2.784, 5.093, -7.075], [0.248, 2.54, -7.053], [-0.014, 3.789, -6.349], [-2.53, 3.818, -6.348], [-2.526, 6.294, -6.307], [-0.014, 1.324, -6.301], [-2.561, 1.372, -6.271], [1.292, 3.851, -5.438], [-1.274, 1.293, -5.426], [-1.288, 6.365, -5.416], [-1.238, 3.822, -5.415], [-3.882, 3.818, -5.37], [1.282, 5.114, -4.527], [-1.258, 5.094, -4.505], [-3.852, 2.553, -4.505], [-3.831, 5.101, -4.5], [-1.279, 2.559, -4.493], [0.01, 5.107, -3.607], [-2.557, 2.555, -3.604], [-2.549, 5.108, -3.607], [-0.006, 0.0, -3.601], [-0.003, 2.56, -3.6], [0.0, 6.387, -2.71], [-2.555, 3.832, -2.71], [-2.555, 6.387, -2.71], [0.0, 1.278, -2.71], [0.0, 3.832, -2.71], [1.278, 3.832, -1.807], [-1.278, 1.278, -1.807], [-1.278, 3.832, -1.807], [-1.278, 6.387, -1.807], [-3.832, 3.832, -1.807], [1.278, 5.11, -0.903], [-1.278, 2.555, -0.903], [-1.278, 5.11, -0.903], [-3.832, 2.555, -0.903], [-3.832, 5.11, -0.903], [-2.555, 5.11, 0.0], [0.0, 0.0, 0.0], [0.0, 2.555, 0.0], [0.0, 5.11, 0.0], [-2.555, 2.555, 0.0], [-2.555, 6.387, 0.903], [0.0, 1.278, 0.903], [0.0, 3.832, 0.903], [0.0, 6.387, 0.903], [-2.555, 3.832, 0.903], [-1.278, 3.832, 1.807], [-1.278, 6.387, 1.807], [-3.832, 3.832, 1.807], [1.278, 3.832, 1.807], [-1.278, 1.278, 1.807], [-1.278, 5.11, 2.71], [-3.832, 2.555, 2.71], [-3.832, 5.11, 2.71], [1.278, 5.11, 2.71], [-1.278, 2.555, 2.71], [-0.005, 2.552, 3.604], [0.004, 5.114, 3.607], [-2.553, 2.548, 3.608], [-2.553, 5.104, 3.602], [0.0, -0.001, 3.61], [-2.571, 3.825, 4.502], [0.0, 3.831, 4.501], [-2.544, 6.383, 4.503], [-0.013, 1.278, 4.528], [-2.545, 1.275, 4.529], [1.299, 3.828, 5.372], [-1.3, 3.837, 5.372], [-3.85, 3.842, 5.406], [-1.262, 6.37, 5.415], [-1.279, 1.277, 5.452], [1.271, 2.578, 6.268], [-1.281, 5.076, 6.302], [-3.839, 2.533, 6.327], [1.294, 5.111, 6.348], [-1.302, 2.567, 6.365], [-0.002, 4.744, 7.094], [0.016, 2.91, 7.145], [-2.584, 2.764, 7.166], [-2.544, 7.523, 7.237], [-2.576, 5.069, 7.234], [-2.565, 6.301, 8.086], [-2.672, 3.843, 8.103], [0.684, 3.954, 8.932], [0.466, 1.42, 8.931], [-0.755, 6.064, 9.229], [1.439, 4.111, 11.479], [-2.286, 2.861, 11.538], [0.213, 1.484, 11.522], [-1.21, 5.348, 11.652], [-3.085, 4.768, 13.292], [-1.721, 0.916, 13.241], [-4.244, 2.234, 13.254], [-0.364, 3.47, 13.29], [-2.311, 2.855, 14.806], [1.512, 4.164, 14.871], [0.181, 1.55, 15.093], [-1.101, 5.401, 15.035], [-2.373, 2.825, 17.422], [1.474, 4.128, 17.489], [0.213, 1.551, 17.718], [-1.053, 5.426, 17.682], [-2.952, 4.739, 19.228], [-1.72, 0.956, 19.292], [-4.259, 2.196, 19.295], [-0.5, 3.478, 19.223]]}, "structure_relaxed_in_r2scan": {"lattice_angstrom": [[2.555, 5.11, 0.0], [-5.11, 2.555, 0.0], [0.413, 0.457, 32.598]], "species": ["Cu", "Cu", "Sb", "Sb", "Sb", "Sb", "N", "Cu", "Cu", "B", "B", "B", "N", "N", "N", "N", "N", "B", "B", "B", "B", "B", "N", "N", "N", "N", "N", "B", "B", "B", "B", "B", "N", "N", "N", "N", "N", "B", "B", "B", "B", "B", "N", "N", "N", "N", "N", "B", "B", "B", "B", "B", "N", "N", "N", "N", "N", "B", "B", "B", "B", "B", "N", "N", "N", "N", "N", "B", "B", "B", "B", "B", "N", "N", "N", "N", "N", "B", "B", "B", "B", "B", "N", "N", "N", "N", "N", "B", "B", "B", "B", "B", "N", "N", "Cu", "Sb", "Sb", "Sb", "Sb", "Cu", "Cu", "Cu", "Cu", "Cu", "Cu", "Cu", "Cu", "Sb", "Sb", "Sb", "Sb", "Cu", "Cu", "Cu", "Cu", "Cu", "Cu"], "cartesian_positions_angstrom": [[0.951, 3.6, -11.999], [-2.86, 2.37, -11.908], [-0.212, 1.115, -11.851], [-1.528, 4.893, -11.771], [1.277, 4.0, -9.505], [-2.681, 2.155, -9.294], [-3.807, 5.012, -8.084], [-4.791, 2.563, -7.857], [0.087, 5.208, -7.756], [-2.676, 2.573, -7.09], [-2.776, 5.091, -7.053], [0.234, 2.532, -7.058], [-0.017, 3.789, -6.358], [-2.529, 3.826, -6.323], [-2.526, 6.293, -6.309], [-0.007, 1.323, -6.312], [-2.563, 1.37, -6.293], [1.29, 3.857, -5.456], [-1.27, 1.298, -5.438], [-1.285, 6.363, -5.426], [-1.243, 3.826, -5.418], [-3.877, 3.822, -5.383], [1.275, 5.114, -4.537], [-1.261, 5.099, -4.511], [-3.845, 2.552, -4.508], [-3.83, 5.112, -4.502], [-1.276, 2.563, -4.501], [0.004, 5.108, -3.624], [-2.552, 2.555, -3.615], [-2.55, 5.108, -3.615], [-0.008, 0.0, -3.621], [-0.002, 2.559, -3.61], [0.0, 6.387, -2.71], [-2.555, 3.832, -2.71], [-2.555, 6.387, -2.71], [0.0, 1.278, -2.71], [0.0, 3.832, -2.71], [1.278, 3.832, -1.807], [-1.278, 1.278, -1.807], [-1.278, 3.832, -1.807], [-1.278, 6.387, -1.807], [-3.832, 3.832, -1.807], [1.278, 5.11, -0.903], [-1.278, 2.555, -0.903], [-1.278, 5.11, -0.903], [-3.832, 2.555, -0.903], [-3.832, 5.11, -0.903], [-2.555, 5.11, 0.0], [0.0, 0.0, 0.0], [0.0, 2.555, 0.0], [0.0, 5.11, 0.0], [-2.555, 2.555, 0.0], [-2.555, 6.387, 0.903], [0.0, 1.278, 0.903], [0.0, 3.832, 0.903], [0.0, 6.387, 0.903], [-2.555, 3.832, 0.903], [-1.278, 3.832, 1.807], [-1.278, 6.387, 1.807], [-3.832, 3.832, 1.807], [1.278, 3.832, 1.807], [-1.278, 1.278, 1.807], [-1.278, 5.11, 2.71], [-3.832, 2.555, 2.71], [-3.832, 5.11, 2.71], [1.278, 5.11, 2.71], [-1.278, 2.555, 2.71], [-0.002, 2.56, 3.605], [0.006, 5.112, 3.614], [-2.552, 2.55, 3.613], [-2.557, 5.114, 3.605], [-0.0, -0.0, 3.608], [-2.562, 3.832, 4.507], [0.004, 3.832, 4.503], [-2.539, 6.392, 4.504], [-0.009, 1.28, 4.52], [-2.544, 1.278, 4.531], [1.305, 3.83, 5.386], [-1.285, 3.841, 5.378], [-3.856, 3.852, 5.411], [-1.26, 6.373, 5.416], [-1.272, 1.283, 5.456], [1.275, 2.582, 6.28], [-1.272, 5.082, 6.299], [-3.826, 2.523, 6.327], [1.301, 5.117, 6.351], [-1.282, 2.576, 6.36], [0.006, 4.797, 7.113], [0.027, 2.906, 7.166], [-2.573, 2.799, 7.114], [-2.532, 7.532, 7.264], [-2.569, 5.077, 7.224], [-2.546, 6.281, 8.091], [-2.658, 3.821, 8.098], [0.692, 3.924, 8.948], [0.47, 1.414, 8.947], [-0.828, 5.917, 9.329], [1.412, 4.131, 11.516], [-2.343, 2.891, 11.519], [0.076, 1.501, 11.55], [-1.309, 5.338, 11.795], [-3.215, 4.746, 13.274], [-1.822, 0.924, 13.182], [-4.273, 2.278, 13.2], [-0.399, 3.438, 13.237], [-2.331, 2.856, 14.717], [1.478, 4.211, 14.769], [0.07, 1.529, 15.015], [-1.178, 5.392, 14.892], [-2.457, 2.771, 17.325], [1.403, 4.093, 17.382], [0.214, 1.528, 17.629], [-1.058, 5.386, 17.536], [-2.954, 4.737, 19.048], [-1.75, 0.929, 19.098], [-4.33, 2.124, 19.102], [-0.578, 3.446, 19.059]]}}], "run_times": ["structure search with the learned potential PET-MAD (117 atoms): 535 s on 16 vCPUs (Intel Xeon).", "r²SCAN relaxation in our DFT code (117 atoms): 135 s on 16 vCPUs (Intel Xeon).", "r²SCAN single point in our DFT code (117 atoms): 270 s on 16 vCPUs (AMD EPYC)."]}